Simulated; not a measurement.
{"material": "amorphous Hf₅₄Si₂₄Ta₂₂ oxide", "family": "amorphous high-κ oxides", "design": {"base": "Hf", "second": "Si", "second_percent": 24, "third": "Ta", "third_percent": 22, "fourth": null, "fourth_percent": 0, "nitrogen": 0}, "nominal_atomic_percent": {"Hf": 17.36, "O": 67.85, "Si": 7.72, "Ta": 7.07}, "method": "One cell of this glass, which learned potentials quenched from the melt and DFT then relaxed. One cell's values scatter about the glass's. Springs kept the hot anions from pairing. So fast a quench leaves more disorder than a real glass has, and the composition may really crystallise or unmix. VASP then calculated the cells in r²SCAN+rVV10 at one k-point, without spin. A cell counts as relaxed if no force is over 0.15 eV/Å. A learned potential proposes how the ions follow a strain or a field, and directions in which it slides are pinned. That can leave one cell's modulus a fifth too high. The moduli are Voigt's averages, an upper bound. Neighbours are counted within 1.32 times the cation's usual distance to its three nearest anions, and their means are over the cations. The mean bond length averages each kind of bond's median. The formation energy is from the elements' crystals and molecules, whose runs had their own cutoff and k-meshes, with no correction. The electrons' responses are plain r²SCAN's. The spectrum is of independent electrons on a finer mesh, with the empty bands raised by HSE06's shift. Tauc's line is fitted where α is 30,000 to 200,000 per cm, and no gap is given where it ends well below the cells' lowest transitions. The index is at 633 nm, from ε∞ in a finite field, with that spectrum's dispersion.", "check_against_measurements": {"summary": "Against measurements on dense films and bulk glasses of oxides and oxynitrides, this method's mean error, and its root-mean-square error in a change, were: density 1% low and 5% (45 cases); Young's modulus 18% low and 21% (29 cases); index 1% high and 3% (34 cases); dielectric constant κ 3% low and 37% (76 cases); Tauc gap 13% low and 23% (31 cases, and 1 with no value). Over amorphous materials of all sorts, they were 1% high and 2% for 50 bond lengths, and 1% high and 13% for 53 coordination numbers. No formation energy or thermal conductivity was compared.", "properties": {"density": {"bar": "met", "least_change_taken_as_resolved": "12%"}, "Young's modulus": {"bar": "missed, with an error in a change of 21% (23% among films), against a bar of 11% and 64% for predicting no change", "least_change_taken_as_resolved": "26%"}, "refractive index": {"bar": "missed, with an error in a change of 4.1% among films, against a bar of 3.5% and 19% for predicting no change", "least_change_taken_as_resolved": "7%"}, "dielectric constant κ": {"bar": "missed, with an error in a change of 37% (45% among films), against a bar of 15% and 90% for predicting no change", "least_change_taken_as_resolved": "57%"}, "Tauc gap": {"bar": "missed, with an error in a change of 23%, against a bar of 9% and 39% for predicting no change", "least_change_taken_as_resolved": "26%"}, "mean bond length": {"bar": "missed, with an error in a change of 2.7% among films, against a bar of 2% and 22% for predicting no change", "least_change_taken_as_resolved": "4%"}, "mean coordination number": {"bar": "missed, with an error in a change of 13% (15% among films), against a bar of 10% and 69% for predicting no change", "least_change_taken_as_resolved": "17%"}}}, "atoms_in_the_cell": {"Hf": 18, "O": 67, "Si": 8, "Ta": 6}, "density_g_per_cm3": 7.039, "youngs_modulus_gpa": 87.16, "mean_coordination": 5.438, "mean_bond_length_angstrom": 1.974, "formation_energy_ev_per_atom": -3.363, "bulk_modulus_gpa": 69.556, "shear_modulus_gpa": 33.753, "failures": [], "structure_from_the_learned_potential": {"cubic_cell_side_angstrom": 11.017, "positions_angstrom": {"Hf": [[8.093, 10.507, 4.604], [4.391, 0.38, 1.812], [2.55, 7.636, 8.944], [9.861, 8.324, 10.185], [6.361, 3.853, 6.803], [1.638, 5.728, 3.001], [1.801, 9.402, 5.794], [9.721, 10.933, 1.721], [7.741, 2.621, 3.913], [6.746, 3.911, 0.347], [0.353, 3.24, 4.546], [4.172, 3.095, 4.372], [9.697, 4.805, 2.167], [10.478, 7.866, 3.081], [11.004, 2.455, 10.287], [1.641, 8.799, 1.03], [3.127, 3.077, 1.035], [0.172, 6.662, 6.08]], "O": [[6.004, 10.927, 6.91], [4.814, 7.214, 9.587], [4.57, 10.377, 3.462], [10.432, 8.845, 1.064], [6.496, 9.234, 4.978], [8.341, 5.539, 0.596], [8.68, 0.915, 3.164], [7.33, 6.768, 5.169], [4.677, 4.03, 0.028], [2.31, 6.396, 5.152], [4.707, 2.442, 2.519], [0.97, 8.161, 10.18], [3.774, 9.512, 6.049], [0.72, 10.43, 2.208], [1.59, 7.858, 2.803], [8.498, 10.784, 0.175], [4.085, 0.841, 8.474], [0.168, 8.452, 4.996], [3.235, 7.58, 0.675], [1.019, 10.672, 7.035], [4.774, 7.088, 4.723], [0.268, 1.438, 3.798], [9.917, 9.757, 8.773], [6.972, 1.985, 0.182], [6.622, 0.848, 4.511], [9.462, 3.689, 3.99], [10.885, 6.073, 4.166], [1.198, 0.776, 9.543], [2.311, 3.863, 4.271], [7.643, 3.725, 2.215], [6.792, 7.301, 7.658], [7.968, 8.199, 0.066], [6.145, 3.539, 4.749], [4.044, 6.914, 7.242], [0.087, 6.294, 1.701], [1.716, 3.192, 10.764], [6.012, 10.716, 0.973], [9.659, 6.46, 9.646], [2.064, 10.684, 4.356], [10.835, 2.128, 6.349], [9.786, 1.71, 8.578], [8.158, 2.721, 6.188], [9.412, 7.244, 6.765], [9.112, 9.419, 3.269], [0.545, 4.01, 2.595], [7.808, 4.228, 9.696], [5.906, 6.033, 0.799], [10.045, 4.029, 0.256], [4.352, 4.694, 5.84], [3.89, 1.464, 0.03], [6.382, 7.828, 2.825], [6.52, 0.116, 9.42], [10.537, 1.445, 0.831], [3.113, 5.108, 1.715], [9.189, 10.783, 6.221], [1.42, 7.757, 7.295], [10.208, 4.109, 8.907], [2.474, 1.431, 2.348], [3.12, 9.5, 9.165], [2.718, 5.777, 9.761], [10.86, 4.602, 6.291], [6.091, 2.338, 7.945], [4.052, 1.467, 5.412], [5.602, 5.054, 8.208], [8.774, 6.693, 2.709], [2.954, 10.304, 0.675], [8.089, 5.027, 6.995]], "Si": [[3.821, 6.23, 5.729], [6.229, 7.714, 4.423], [5.408, 6.624, 8.211], [7.944, 6.628, 6.686], [1.418, 0.524, 3.174], [7.026, 0.395, 10.935], [5.702, 0.803, 8.207], [9.236, 4.942, 10.097]], "Ta": [[9.67, 3.348, 7.195], [7.397, 7.086, 1.381], [4.928, 10.787, 5.29], [4.006, 5.993, 0.082], [10.343, 0.129, 7.622], [2.943, 0.224, 9.838]]}}, "structure_relaxed_by_dft": {"cubic_cell_side_angstrom": 10.969, "positions_angstrom": {"Hf": [[8.054, 10.485, 4.612], [4.386, 0.37, 1.787], [2.518, 7.604, 8.946], [9.794, 8.345, 10.138], [6.307, 3.856, 6.79], [1.651, 5.714, 2.997], [1.826, 9.292, 5.762], [9.688, 10.883, 1.74], [7.694, 2.621, 3.888], [6.716, 3.877, 0.324], [0.357, 3.242, 4.541], [4.164, 3.088, 4.352], [9.67, 4.785, 2.16], [10.418, 7.829, 3.083], [10.936, 2.446, 10.228], [1.613, 8.753, 1.038], [3.066, 3.051, 1.051], [0.165, 6.612, 6.072]], "O": [[6.008, 10.905, 6.835], [4.8, 7.223, 9.582], [4.551, 10.29, 3.423], [10.367, 8.815, 1.081], [6.467, 9.196, 4.962], [8.313, 5.514, 0.577], [8.652, 0.924, 3.169], [7.28, 6.724, 5.154], [4.639, 3.984, 0.026], [2.289, 6.394, 5.157], [4.692, 2.417, 2.497], [0.929, 8.143, 10.143], [3.793, 9.438, 6.049], [0.713, 10.367, 2.234], [1.588, 7.824, 2.82], [8.501, 10.71, 0.158], [4.069, 0.827, 8.422], [0.164, 8.386, 4.981], [3.156, 7.513, 0.619], [1.08, 10.607, 6.967], [4.736, 7.043, 4.696], [0.281, 1.42, 3.838], [9.906, 9.755, 8.719], [6.97, 1.952, 0.168], [6.56, 0.858, 4.446], [9.434, 3.656, 3.948], [10.839, 6.013, 4.145], [1.127, 0.779, 9.395], [2.311, 3.878, 4.255], [7.593, 3.721, 2.195], [6.767, 7.317, 7.637], [7.903, 8.172, 0.052], [6.107, 3.556, 4.726], [4.026, 6.914, 7.231], [0.101, 6.277, 1.687], [1.717, 3.158, 10.666], [6.001, 10.637, 0.955], [9.602, 6.476, 9.599], [2.102, 10.601, 4.342], [10.8, 2.105, 6.37], [9.683, 1.739, 8.556], [8.106, 2.722, 6.14], [9.369, 7.236, 6.741], [9.057, 9.379, 3.286], [0.576, 3.98, 2.571], [7.801, 4.187, 9.631], [5.878, 5.978, 0.781], [10.014, 4.015, 0.26], [4.328, 4.675, 5.861], [3.856, 1.453, 0.025], [6.336, 7.789, 2.804], [6.507, 0.084, 9.356], [10.525, 1.43, 0.839], [3.102, 5.078, 1.696], [9.199, 10.752, 6.195], [1.402, 7.698, 7.289], [10.206, 4.144, 8.869], [2.461, 1.419, 2.349], [3.089, 9.472, 9.115], [2.735, 5.705, 9.654], [10.806, 4.56, 6.258], [6.066, 2.34, 7.937], [4.012, 1.473, 5.404], [5.593, 5.068, 8.209], [8.732, 6.654, 2.703], [2.919, 10.26, 0.652], [8.048, 5.012, 6.985]], "Si": [[3.8, 6.21, 5.735], [6.19, 7.682, 4.404], [5.388, 6.641, 8.198], [7.904, 6.614, 6.67], [1.421, 0.508, 3.196], [7.02, 0.359, 10.869], [5.691, 0.793, 8.156], [9.21, 4.947, 10.051]], "Ta": [[9.597, 3.329, 7.2], [7.359, 7.049, 1.367], [4.882, 10.739, 5.245], [3.996, 5.929, 0.052], [10.377, 0.181, 7.576], [2.891, 0.245, 9.769]]}}, "run_times": ["melt and quench on the learned potential PET-MAD-S 1.6 (100 atoms): 4,284 s on 4 vCPUs (Intel Xeon).", "r²SCAN+rVV10 relaxation in VASP, 6 runs (99 to 103 atoms): 372 to 1,477 s each on 16 vCPUs (AMD EPYC, Intel Xeon).", "r²SCAN response to a field in VASP, 4 runs (99 to 103 atoms): 1,122 to 2,468 s each on 16 vCPUs (AMD EPYC, Intel Xeon).", "r²SCAN+rVV10 force constants in VASP, 4 runs (99 to 103 atoms): 664 to 814 s each on 16 vCPUs (AMD EPYC).", "r²SCAN+rVV10 elastic constants in VASP, 6 runs (99 to 103 atoms): 885 to 1,379 s each on 16 vCPUs (AMD EPYC, Intel Xeon).", "HSE06 levels in VASP, 4 runs (99 to 103 atoms): 115 to 305 s each on 16 vCPUs (AMD EPYC).", "r²SCAN optical spectrum in VASP, 4 runs (99 to 103 atoms): 574 to 1,220 s each on 16 vCPUs (AMD EPYC).", "melt and quench on the learned potential PET-MAD-S 1.6 (with VASP's single points, to correct its pressure), 5 runs (99 to 103 atoms): 6,460 to 14,265 s each on 4 vCPUs (AMD EPYC).", "r²SCAN response to a field in VASP (again, by damped steps, as the Born charges had missed their sum rule) (103 atoms): 3,026 s on 16 vCPUs (Intel Xeon)."]}